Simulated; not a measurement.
{"title": "Br* + H* → HBr(g), at two neighbouring top atoms (Ge–Br and Sn–H) on otherwise H-covered Ge(111)", "sort": "recombinative desorption", "process": "epitaxy on Ge from the vapour, or its doping, pretreatment or contamination", "equation": "Br* + H* → HBr(g)", "surface": "H-covered Ge(111): unreconstructed. Each dangling bond bears H, except at the reacting site. The site is two neighbouring top atoms (Ge and Sn), of which the first bears Br and the second H. In the equation, * marks a group on the surface.", "series": [{"series": "recombinative desorption, as the reaction changes (crystal: Ge; face: (111); cover of the other sites: H; site: two neighbouring top atoms; site's atoms: Ge and Sn)", "what_changes": "the reaction", "here": "Br* + H* → HBr(g), at two neighbouring top atoms (Ge–Br and Sn–H)"}, {"series": "recombinative desorption, as the site's atoms change (reaction: Br* + H* → HBr(g); crystal: Ge; face: (111); cover of the other sites: H; site: two neighbouring top atoms)", "what_changes": "the site's atoms", "here": "at two neighbouring top atoms (Ge–Br and Sn–H)"}, {"series": "recombinative desorption, as the face changes (reaction: Br* + H* → HBr(g); crystal: Ge; cover of the other sites: H; site's atoms: Ge and Sn)", "what_changes": "the face", "here": "(111), at two neighbouring top atoms (Ge–Br and Sn–H)"}], "method": {"slab": "The slab has 8 atomic layers, and was built at the bulk's r²SCAN+rVV10 lattice constants. Its lowest two layers are held, as is the underside's ending of H. The top's reconstruction and cover were chosen, and weren't tested against others. For this record DFT relaxed all but the 27 held atoms of the slab's 90 (SnGe₇₁H₁₇Br), in a periodic cell of 12.00 by 12.00 Å at 120° (1.25 nm²) that is 30 Å high.", "dft": "Plane-wave PAW DFT in our DFT code, with a cutoff of 510 eV (around which the plane waves fade out), a 2×2 mesh of k-points shifted from Γ by 0.5 and 0.5 of a step, Gaussian smearing of 0.02 eV and a dipole correction. Each gas is one molecule in a box, at the same cutoff. Structures were converged on r²SCAN+rVV10's own forces, to 0.03 eV/Å unless a doubt says otherwise, by our optimiser, in which a learned potential only chooses the next point. Each energy is then a single point with a search for lower electronic states, magnetic ones included. The values in HSE06-D3(BJ), rev-vdW-DF2 and RPBE are such single points on r²SCAN+rVV10's structures, and not those methods' own minima or saddles. RPBE has no dispersion term, so can put a state that dispersion binds, as it does a large adsorbed molecule, far too high.", "search": "Paths were searched with the potential PET-MAD (PET-MAD-S 1.6, learned from r²SCAN without spin), with D3(BJ) added. From 1 choice of reacting atoms it relaxed 95 poses with the bonds half made, tried to climb from 1 of them to saddles, and drove the bonds from 10 other starts, and found 11 paths, repeats included. 2 of the lowest paths were then tried in DFT. The record gives one that runs downhill from the gas if there is one, and otherwise the lowest, preferring those without side reactions. A lower path, or another reaction altogether, may exist.", "zero_point_terms": "They are harmonic, from the vibrations of 9 atoms at and around the reacting bonds, with all the others held. Each is for r²SCAN+rVV10's own states, and needn't suit a method whose value is between others."}, "known_errors": ["This sort of step missed our check against measurements. Against 6 measured barriers to the desorption of H₂ from Si, Ge and diamond, and of HCl and HBr from Ge, with zero-point terms added and the lowest of our mechanisms for each, r²SCAN+rVV10 was off by 0.33 eV on average (15% of their mean size), and too high in 4. On the same structures the error was 0.34 eV (15%) in HSE06-D3(BJ), 0.43 eV (19%) in rev-vdW-DF2, 0.49 eV (21%) in RPBE. Of 8 differences over 0.3 eV between those cases, r²SCAN+rVV10 had the right sign in 8, and was off by 0.63 eV (39%) on average. Most of the references rest on desorption peaks with an assumed prefactor, and are uncertain by about 15%. The largest misses, on diamond, are each for one mechanism. ", "In 94 random steps of this kind, a second search with two to four times the tries found a path more than 0.1 eV lower, or one with no barrier, in 6, where barriers averaged 1.0 eV. Six slower ones hadn't ended, and neither search can find a mechanism that wasn't among its routes.", "On our structures, mostly of non-metals, VASP's single points repeated 133 of r²SCAN+rVV10's barriers to 0.008 eV on average (1% of their mean size), and 159 reaction energies to 0.012 eV (1%). A finer k-mesh moved such values by under 0.01 eV on average (under 1%), and by 0.17 eV at most.", "Energies are electronic ones, extrapolated to no smearing, with no zero-point, thermal or entropy terms and no spin–orbit coupling. They hold for this slab and coverage, and the slab's size wasn't varied for this case."], "reacting_bonds": {"site_and_mechanism": "the two groups join and leave", "bonds_to_form": ["Br90–H89"], "bonds_to_break": ["Sn1–H89"], "bonds_free_to_break_or_stay": ["Ge5–Br90"]}, "outcome": "No saddle was found. The atoms were dragged into the product's bonding, and fell out of it when they were let go. So as far as it was followed, the step needs only the rise to the products apart. The rest of the way to the gas wasn't calculated.", "values": [{"quantity": "rise with no saddle", "definition": "The energy of the products apart less that of the surface before the step. r²SCAN+rVV10 found no saddle on the way. The other methods didn't test for one.", "eV": {"r²SCAN+rVV10": 2.16, "HSE06-D3(BJ)": 2.25, "rev-vdW-DF2": 1.71, "RPBE": 1.36}, "agreement": "The slab's 3 methods with dispersion span 0.54 eV, or 25% of r²SCAN+rVV10's value.", "zero_point_term_to_add_eV": {"r²SCAN+rVV10": -0.05}}, {"quantity": "reaction energy", "definition": "The energy of the products apart less that of the surface before the step. It's negative where the step releases energy. The surface after is the lowest of 3 relaxed forms.", "eV": {"r²SCAN+rVV10": 2.16, "HSE06-D3(BJ)": 2.25, "rev-vdW-DF2": 1.71, "RPBE": 1.36}, "agreement": "The slab's 3 methods with dispersion agree on the sign, and span 0.54 eV, or 25% of r²SCAN+rVV10's value. RPBE, without dispersion, has the same sign as r²SCAN+rVV10.", "zero_point_term_to_add_eV": {"r²SCAN+rVV10": -0.05}}], "states": {"about": "All of these are r²SCAN+rVV10's, unless a key names another method. An atom's number is its place in the cell, and a bonded neighbour is any atom within about 1.3 times the sum of the covalent radii, which at a saddle can be a mere contact. Energies count from the surface before the step, with any arriving gas far away. Stiff vibrations are the harmonic ones above 1300 cm⁻¹, of the atoms around the reacting bonds alone. Bader's charges are left out where their basins were doubtful, and on a slab with covalent bonds between like atoms, where their signs can mislead. Löwdin's are on another scale, and are too positive by the electrons that their orbitals miss, as their mean shows. A slab's gap and edges are those of the whole thin slab at its k-points, surface states and underside included, so they aren't the material's own. Those points omit Γ, so they can overstate even the slab's gap, and serve only to compare states. Where a molecule has no bound empty level, its LUMO is a state of its box. The dipole is the whole cell's, and is positive where its positive end is on top.", "in_order": [{"state": "the surface before the step", "is": "a minimum", "energy_eV": 0.0, "lengths_Å": {"Br90–H89": 4.04, "Sn1–H89": 1.72, "Ge5–Br90": 2.36}, "stiff_vibrations_per_cm": [1864], "bonded_neighbours_Å": {"Sn1": "H89 1.72, Ge14 2.58, Ge13 2.58, Ge10 2.58", "Ge5": "Br90 2.36, Ge18 2.42, Ge14 2.42, Ge17 2.44", "H89": "Sn1 1.72", "Br90": "Ge5 2.36"}, "loewdin_charges_e": {"Sn1": 0.35, "Ge5": 0.25, "H89": -0.07, "Br90": -0.23, "mean of all atoms": 0.03}, "gap_eV": {"r²SCAN+rVV10": 1.29, "HSE06-D3(BJ)": 1.63}, "band_edges_from_the_vacuum_eV": {"r²SCAN+rVV10": {"highest_filled": -4.9, "lowest_empty": -3.61}, "HSE06-D3(BJ)": {"highest_filled": -5.07, "lowest_empty": -3.45}}, "dipole_e_Å": -0.2}, {"state": "the path's start", "is": "a minimum", "energy_eV": 0.0, "lengths_Å": {"Br90–H89": 4.03, "Sn1–H89": 1.72, "Ge5–Br90": 2.36}}, {"state": "the path's end", "is": "no minimum, but the point to which the atoms were dragged", "energy_eV": 1.94, "lengths_Å": {"Br90–H89": 1.42, "Sn1–H89": 3.48, "Ge5–Br90": 4.18}}, {"state": "the surface after the step", "is": "a minimum", "bonded_neighbours_Å": {"Sn1": "Ge13 2.66, Ge10 2.67, Ge14 2.67", "Ge5": "Ge14 2.40, Ge18 2.40, Ge17 2.42"}, "loewdin_charges_e": {"Sn1": 0.08, "Ge5": 0.22, "mean of all atoms": 0.03}, "gap_eV": {"r²SCAN+rVV10": 0.31, "HSE06-D3(BJ)": 0.64}, "band_edges_from_the_vacuum_eV": {"r²SCAN+rVV10": {"highest_filled": -4.7, "lowest_empty": -4.39}, "HSE06-D3(BJ)": {"highest_filled": -4.84, "lowest_empty": -4.2}}, "dipole_e_Å": -0.1}, {"state": "the leaving gas", "is": "a molecule of HBr", "lengths_Å": {"Br90–H89": 1.42}, "stiff_vibrations_per_cm": [2637], "bonded_neighbours_Å": {"H89": "Br90 1.42", "Br90": "H89 1.42"}, "loewdin_charges_e": {"H89": 0.22, "Br90": -0.14, "mean of all atoms": 0.04}, "homo_lumo_gap_eV": {"r²SCAN+rVV10": 6.8, "HSE06-D3(BJ)": 7.32}}]}, "structures": {"about": "Positions in Å of the reacting groups and the atoms that hold them, with the vacuum along +z. The slab is periodic in its plane, so two bonded atoms may be printed a cell apart. The minima and saddles are r²SCAN+rVV10's.", "the path's start": "Sn1 0.01 2.31 18.30; Ge5 2.03 5.79 18.01; Ge10 0.01 -0.08 17.32; Ge13 -2.06 3.50 17.32; Ge14 2.09 3.47 17.31; Ge17 -0.01 6.94 17.31; Ge18 4.04 6.94 17.30; H89 0.02 2.29 20.02; Br90 2.03 5.77 20.36", "the surface after the step": "Sn1 -0.02 2.28 18.88; Ge5 2.03 5.72 17.66; Ge10 0.01 0.07 17.38; Ge13 -1.91 3.39 17.37; Ge14 1.93 3.34 17.39; Ge17 -0.04 6.93 17.31; Ge18 4.06 6.95 17.30"}, "run_times": ["relaxations with the learned potential PET-MAD and D3(BJ) (90 atoms): 23 s on 8 vCPUs (AMD EPYC).", "search for the step's paths with the learned potential PET-MAD and D3(BJ) (90 atoms): 400 s on 16 vCPUs (Intel Xeon).", "r²SCAN+rVV10 relaxation in our DFT code, with the learned potential PET-MAD choosing the steps, 6 runs (88 to 90 atoms): 128 to 781 s each on 16 vCPUs (AMD EPYC, Intel Xeon).", "r²SCAN+rVV10 single point in our DFT code, with a search for lower electronic states, 8 runs (88 to 90 atoms): 225 to 722 s each on 16 vCPUs (AMD EPYC, AMD EPYC 9755, Intel Xeon).", "r²SCAN+rVV10 search for saddles and their ends in our DFT code, with the learned potential PET-MAD choosing the steps (90 atoms): 34,346 s on 16 vCPUs (Intel Xeon).", "r²SCAN+rVV10 relaxation of a molecule in our DFT code, with the learned potential PET-MAD choosing the steps (2 atoms): 16 s on 8 vCPUs (Intel Xeon).", "r²SCAN+rVV10 single point of a molecule in our DFT code, with a search for lower electronic states (2 atoms): 19 s on 8 vCPUs (Intel Xeon).", "rev-vdW-DF2 single point of a molecule in our DFT code, with a search for lower electronic states (2 atoms): 17 s on 8 vCPUs (AMD EPYC 9755).", "RPBE single point of a molecule in our DFT code, with a search for lower electronic states (2 atoms): 10 s on 8 vCPUs (Intel Xeon).", "HSE06-D3(BJ) single point of a molecule in our DFT code, with a search for lower electronic states (2 atoms): 20 s on 8 vCPUs (Intel Xeon).", "rev-vdW-DF2 single point in our DFT code, with a search for lower electronic states, 2 runs (88 to 90 atoms): 287 to 288 s each on 16 vCPUs (Intel Xeon).", "RPBE single point in our DFT code, with a search for lower electronic states, 2 runs (88 to 90 atoms): 236 s each on 16 vCPUs (AMD EPYC 9755, Intel Xeon).", "HSE06-D3(BJ) single point in our DFT code, with a search for lower electronic states, 2 runs (88 to 90 atoms): 26 to 31 s each on one H100.", "r²SCAN+rVV10 force constants by finite differences in our DFT code, 2 runs (88 to 90 atoms): 1,139 to 1,666 s each on 16 vCPUs (Intel Xeon).", "r²SCAN+rVV10 force constants by finite differences in our DFT code (2 atoms): 38 s on 8 vCPUs (Intel Xeon)."]}